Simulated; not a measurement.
{"property": "capture of carriers at a defect's level", "host": "monoclinic HfO₂", "formula": "HfO2", "space_group": "P2_1/c", "defect": "C on a site of O next to Sc on a site of Hf", "symbol": "C_O–Sc_Hf", "level": "(+3/+2)", "lies_on": "site 2 of O's 2 kinds (3 Hf at a mean 2.08 Å in the crystal)", "series": ["Capture at the levels of C_O–Sc_Hf in monoclinic HfO₂", "Capture at the (+3/+2) level of C_O in monoclinic HfO₂, alone and with a neighbouring defect", "Capture at the (+3/+2) level of Sc_Hf in monoclinic HfO₂, alone and with a neighbouring defect"], "method": "Every value is calculated by DFT, and not measured, in our plane-wave PAW DFT code. Each is under its method's name: the screened hybrid HSE06; DD-r²SCAN, which is r²SCAN with a share of 1/ε∞ = 0.22 of unscreened exact exchange; the middle-range hybrid HISS; or plain r²SCAN, whose gap is too narrow. The cell has 144 sites, on r²SCAN's lattice, with one mean-value k-point and smooth cutoffs centred on 510 eV (HSE06 and HISS) and 540 eV (DD-r²SCAN and r²SCAN). Each charge's start came from a search of many sites, shapes and spins in r²SCAN and HSE06, on an earlier build. HSE06 relaxed those starts. To find two states that a downhill path joins, one charge's structure is then given the other charge and relaxed. Each method relaxed both states at those spins, and followed each along the line through the minima, with closed shells kept unpolarised. Lower electronic states were searched for at both minima's structures, and not at the other points. The points take a looser SCF tolerance than the default, which moved a test's energy by under 0.2 meV. Where the carrier leaves its orbital on the defect, the difference of the two curves is extended as a straight line. Levels have Kumagai and Oba's correction (Phys. Rev. B 89, 195205), and count from that method's own band edges. The ions beyond the cell are added, as a second vibration that a point charge displaces, to the relaxation energies, Huang–Rhys factors, light, barriers and cross-sections. Cross-sections follow Alkauskas, Yan and Van de Walle (Phys. Rev. B 90, 075202), on each method's anharmonic curves. All take HSE06's electron–phonon coupling with the bands within 26 meV of the edge, uncorrected for the cell's charge, and a point charge's Sommerfeld factor at HSE06's harmonic mean mass. That analysis is by our own code. There is no spin–orbit coupling, dispersion term, vibrational entropy or narrowing of the gap by vibrations.", "lab_check": {"result": "This kind missed most of the marks that were set before it was compared with measurements. Only its levels passed. The figures are HSE06's, mostly for Si, Ge and GaN, and no gate oxide or silicon nitride was checked.", "levels": "Passed in HSE06 and DD-r²SCAN, and missed in the other two. 55 of 57 were found, and missed by 0.13 eV on average (10% of the gap), and by up to 0.67. DD-r²SCAN's missed by 0.13, HISS's by 0.18 and r²SCAN's by 0.28. Differences within a host missed by 0.14 eV, which is 90% of their mean size, though those over 0.2 eV had the right sign in 93% of pairs. The only three in oxides (Ga₂O₃ and ZnO) were all about 0.4 eV too shallow (34 to 71% of their depth). HSE06's gaps of GaN and AlN are 8% too narrow, and the other hybrids' 5 to 16% too wide. Oxides' gaps may be further off.", "relaxation_energies": "Missed. 20 were too large by 0.17 eV on average (53% of the measured mean), as an offset and not a factor, and the other hybrids' were larger still. In GaN about 0.07 eV of that comes from how the measured ones are defined. Changes within a host were good to 28%, and those over 0.1 eV had the right sign in 96% of pairs. Ten phonon energies were 37% too low, largely as they leave out the ions beyond the cell.", "light": "Missed. All 16 energies were too low, by 0.45 eV on average (17%; DD-r²SCAN's missed by 12% and HISS's by 11%) and by up to 1.3 in ZnO, though changes over 0.2 eV within a host all had the right sign. Ten widths in GaN were within 11% on average, but their order was unreliable.", "cross_sections": "Missed badly. 30 of 44 got a value. The 16 that release under three times their relaxation energy were off by a median factor of 10, and by up to 10⁵. The other 14 were off by a median factor of about 6,000, and by up to 10¹⁰ or more, nearly all too low, as were all 7 at attractive centres.", "barriers": "Missed. The cross-sections' own had a value for only 11, which missed by 0.02 eV on average, or as much as their size. Of the 16 classical barriers on the curves, 8 were under 0.1 eV, and the rest were 0.12 to 2.3 eV. So a high barrier or a small cross-section here doesn't show that the real capture is slow."}, "known_error": "A random sample, of 69 levels of 25 defects, was repeated in HSE06 in a cell about twice as large, at one k-point. In gaps over 2 eV the levels moved by 0.3% of the gap on average, the relaxation energies by 1.5% of their mean and the barriers by 5% of theirs. In narrower gaps those were 1.3%, 7% and 27%, the last mostly in a few cases. Cross-sections typically moved under twofold, but at worst by over 10⁵ (in Ge). By the later, fuller set of those repeats, about one in nine distances between the minima, and one in seven Huang–Rhys factors, moved by 10% or more. Searching 26 crossings in all coordinates changed their barriers by about 20% of their mean, and lowered 5 by over 0.1 eV. In a small cell, VASP's HSE06 repeated 172 sums of the two relaxation energies to 0.3% of their mean in the wider gaps, and to 0.5% in the narrower. In one more it ended in another electronic state, and was 55% higher. A barrier that rests on an extended curve is rough. Searching 61 defects again, with three times the random moves, found a lower state at 7 of their 183 stable charges (4%).", "definitions": "Q is the mass-weighted distance along the straight line from the higher charge's minimum (x = 0) to the lower's (x = 1). A charge's relaxation energy is its energy at the other's structure above its own minimum. Its phonon energy is from the cell's curvature along Q about that minimum, and its Huang–Rhys factor counts the phonons in its relaxation. A barrier on the curves is the least classical energy at which the two states meet, with the carrier at its band's edge. Tunnelling or a crossing off the line can make a real activation energy far lower, and a repulsive centre's field adds to it. Marcus's is (released − λ)²/4λ, for the mean relaxation energy λ, where the two are within twofold. A capture is inverted if it releases more than the final charge's relaxation energy. Light's energies are vertical ones, between the level and that band's edge. They're given where they lie in the gap and both charges keep the carrier on the defect, and don't show that it glows. A width is at half height, for a Gaussian. It takes one vibration along the line for all those in the cell, and so is narrower than they would give wherever soft and stiff ones both take part. A cross-section is for direct capture by many phonons alone, into one final structure, and is the coefficient over √(3kT/m), with the density-of-states mass. It leaves out capture through excited or hydrogen-like states, other vibrations, Auger capture and light, so a real one can be far larger. The carrier is taken to be in its band, though many oxides trap holes by themselves. A host's atom between the sites, with an empty site beside it, has sometimes just swung aside by about 1 Å, with its bonds whole. A small v is a vacancy.", "notes_with_values_in_HSE06_unless_they_name_another_method": ["In this host HSE06 traps a hole with no defect, about 0.11 eV from its band's edge. So a defect binds one only by as much as its level is deeper than that.", "Some of these results are doubtful; see the notes after them."], "band_gap_eV": {"HSE06": 5.72, "DD-r²SCAN": 6.58, "HISS": 6.58, "r²SCAN": 4.59}, "level_above_valence_band_eV": {"HSE06": 2.73, "DD-r²SCAN": 3.07, "HISS": 3.23, "r²SCAN": 1.9}, "distance_between_the_minima_u½Å": {"HSE06": 2.7, "DD-r²SCAN": 2.69, "HISS": 2.72, "r²SCAN": 2.63}, "longest_move_of_an_atom_Å": {"HSE06": 0.2, "DD-r²SCAN": 0.19, "HISS": 0.2, "r²SCAN": 0.2}, "part_of_each_relaxation_energy_from_ions_beyond_the_cell_eV": 0.28, "states": [{"charge": 3, "net_spin_μB": 0, "structure_in_HSE06": "One C lies between the sites, with 2 O at 1.31 to 1.33 Å, 2 Hf at 2.35 to 2.63 Å and 1 Sc at 2.39 Å. One Sc lies 0.48 Å from a 7-fold site of Hf, with 6 O at 1.99 to 2.31 Å and 1 C at 2.39 Å. A 3-fold site of O is empty, 1.24 Å from the C and 2.45 Å from the Sc. Those two atoms are 2.39 Å apart. Of the host's other atoms, these have drawn apart: Hf–O from 2.04 to 2.67 Å.", "relaxation_energy_eV": {"HSE06": 1.56, "DD-r²SCAN": 1.62, "HISS": 1.7, "r²SCAN": 1.43}, "phonon_energy_meV": {"HSE06": 37, "DD-r²SCAN": 38, "HISS": 38, "r²SCAN": 36}, "Huang_Rhys_factor": {"HSE06": 38.0, "DD-r²SCAN": 39.0, "HISS": 40.0, "r²SCAN": 35.0}}, {"charge": 2, "net_spin_μB": 1, "structure_in_HSE06": "One C lies between the sites, with 2 O at 1.39 to 1.41 Å, 1 Sc at 2.16 Å and 2 Hf at 2.37 to 2.67 Å. One Sc lies 0.43 Å from a 7-fold site of Hf, with 6 O at 2.01 to 2.36 Å and 1 C at 2.16 Å. A 3-fold site of O is empty, 1.12 Å from the C and 2.38 Å from the Sc. Those two atoms are 2.16 Å apart.", "relaxation_energy_eV": {"HSE06": 1.64, "DD-r²SCAN": 1.71, "HISS": 1.79, "r²SCAN": 1.54}, "phonon_energy_meV": {"HSE06": 42, "DD-r²SCAN": 43, "HISS": 44, "r²SCAN": 42}, "Huang_Rhys_factor": {"HSE06": 35.0, "DD-r²SCAN": 36.0, "HISS": 38.0, "r²SCAN": 34.0}}], "electron_capture": {"reaction": "C_O–Sc_Hf(+3) + e⁻ → C_O–Sc_Hf(+2)", "centre": "attractive", "energy_released_eV": {"HSE06": 2.99, "DD-r²SCAN": 3.51, "HISS": 3.34, "r²SCAN": 2.69}, "barrier_rests_on_an_extended_curve_in": "HSE06, DD-r²SCAN, HISS and r²SCAN", "Marcus's_barrier_eV": {"HSE06": 0.3, "DD-r²SCAN": 0.51, "HISS": 0.36, "r²SCAN": 0.24}, "emitted_light_eV": {"HSE06": 1.34, "DD-r²SCAN": 1.79, "HISS": 1.55, "r²SCAN": 1.15}, "its_width_at_0_K_eV": {"HSE06": 0.62, "DD-r²SCAN": 0.64, "HISS": 0.66, "r²SCAN": 0.6}, "absorbed_light_that_frees_the_carrier_eV": {"HSE06": 4.54, "DD-r²SCAN": 5.13, "HISS": 5.04, "r²SCAN": 4.12}, "doubts_on_the_cross_section": "An attractive centre often captures much faster through its hydrogen-like states.", "direct_multiphonon_cross_section_at_300_K_cm²": {"HSE06": 2.2e-17, "DD-r²SCAN": 1.3e-19, "HISS": 4.8e-18, "r²SCAN": 1.3e-16}, "its_range_among_the_hybrids_in_decades": 2.2, "in_HSE06": {"coupling_eV_per_u½Å": 0.012, "coupling_taken_at": "C_O–Sc_Hf(+2)", "Sommerfeld_factor_at_300_K": 31.0, "coefficient_at_300_K_cm³_per_s": 2.1e-10, "cross_section_cm²": {"150 K": 8.2e-18, "450 K": 7.3e-17}, "its_activation_energy_near_300_K_eV": 0.07}}, "hole_capture": {"reaction": "C_O–Sc_Hf(+2) + h⁺ → C_O–Sc_Hf(+3)", "centre": "repulsive", "energy_released_eV": {"HSE06": 2.73, "DD-r²SCAN": 3.07, "HISS": 3.23, "r²SCAN": 1.9}, "barrier_on_the_curves_eV": {"r²SCAN": 0.05}, "Marcus's_barrier_eV": {"HSE06": 0.2, "DD-r²SCAN": 0.3, "HISS": 0.32, "r²SCAN": 0.03}, "emitted_light_eV": {"HSE06": 1.18, "DD-r²SCAN": 1.46, "HISS": 1.53, "r²SCAN": 0.47}, "its_width_at_0_K_eV": {"HSE06": 0.62, "DD-r²SCAN": 0.64, "HISS": 0.66}, "absorbed_light_that_frees_the_carrier_eV": {"HSE06": 4.38, "DD-r²SCAN": 4.79, "HISS": 5.03, "r²SCAN": 3.44}, "doubts_on_the_cross_section": "In r²SCAN the curves cross close to the minimum at which the coupling was taken, where a coupling that is linear in the move vanishes, so the cross-section may be off tenfold or more, mostly by being too small. A point charge overstates the repulsion of so heavy or weakly screened a carrier.", "direct_multiphonon_cross_section_at_300_K_cm²": {"HSE06": 5.2e-24, "DD-r²SCAN": "under 1e-24", "HISS": "under 1e-24", "r²SCAN": 2.9e-22}, "in_HSE06": {"coupling_eV_per_u½Å": 0.017, "coupling_taken_at": "C_O–Sc_Hf(+2)", "Sommerfeld_factor_at_300_K": 6.9e-06, "coefficient_at_300_K_cm³_per_s": 3.4e-17, "cross_section_cm²": {"150 K": "under 1e-24", "450 K": 9.5e-23}, "its_activation_energy_near_300_K_eV": 0.19}}, "agreement_between_methods": {"the_level_lies": {"in the gap's lower half": "HSE06, DD-r²SCAN, HISS and r²SCAN"}, "the_lower_barrier_on_the_curves_is": {"the hole's": "HSE06, DD-r²SCAN and r²SCAN", "neither, within 0.05 eV or both too high": "HISS"}, "the_electron's_capture_is": {"inverted": "HSE06, DD-r²SCAN, HISS and r²SCAN"}, "the_hole's_capture_is": {"inverted": "HSE06, DD-r²SCAN, HISS and r²SCAN"}, "range_of_λ_among_the_hybrids_as_percent_of_its_mean": 9}, "atoms_in_HSE06": {"orbital_that_takes_the_carrier": "By Löwdin's projections at x = 0.5 and one k-point, which can make like atoms differ, it has 41% on C1 (mostly p), 18% on Sc1 (mostly d), 10% on O1 (mostly p) and 9% on O2 (mostly p), and 1% on the half of the atoms that is furthest from the defect.", "bonds_and_near_distances_that_change_most_Å_from_+3_to_+2": ["Hf3–O1 2.518 → 2.294", "C1–Sc1 2.386 → 2.163", "Hf5–O1 2.669 → 2.525", "Hf3–O2 2.335 → 2.227", "O1–C1 1.306 → 1.393", "Hf4–O2 2.328 → 2.242"], "columns": "atom | place at x = 0, in Å from the defect's middle | move to x = 1, in Å | moments at x = 0 and 1, in μB | Bader charges likewise", "nearest_atoms": ["C1 | 0.87 0.16 0.40 | -0.17 -0.02 -0.09 | 0.00 0.43 | 1.08 0.48", "Sc1 | -1.24 -0.93 0.15 | 0.04 0.04 -0.05 | 0.00 0.17 | 2.12 2.06", "O1 | 0.95 -1.11 0.09 | 0.03 -0.11 0.14 | 0.00 0.10 | -1.33 -1.29", "O2 | 0.19 0.24 1.54 | 0.02 0.02 0.08 | 0.00 0.11 | -1.33 -1.29", "O3 | -1.55 -2.27 -1.28 | 0.00 0.00 -0.02 | 0.00 0.00 | -1.39 -1.39", "O4 | -1.94 -2.33 1.39 | 0.00 0.01 -0.01 | 0.00 0.01 | -1.39 -1.40", "O5 | -2.39 0.39 1.22 | -0.01 0.01 -0.03 | 0.00 0.01 | -1.40 -1.41", "O6 | -1.77 0.33 -1.42 | -0.10 -0.01 -0.05 | 0.00 0.01 | -1.42 -1.42", "O7 | 2.80 0.40 1.18 | 0.10 0.02 0.01 | 0.00 0.03 | -1.34 -1.38", "Hf1 | 2.25 1.94 -0.25 | -0.03 -0.06 0.03 | 0.00 0.05 | 2.71 2.71", "Hf2 | -0.41 1.49 -2.56 | -0.01 -0.03 0.03 | 0.00 0.01 | 2.76 2.75", "O8 | 1.32 2.44 -2.06 | -0.01 -0.01 0.01 | 0.00 0.00 | -1.37 -1.37", "Hf3 | 1.79 -1.19 2.46 | -0.03 0.04 -0.07 | 0.00 0.01 | 2.73 2.75", "O9 | 0.78 -0.07 -3.10 | 0.00 -0.01 0.00 | 0.00 0.00 | -1.36 -1.36", "Hf4 | -1.30 1.51 2.80 | 0.03 -0.03 -0.03 | 0.00 0.01 | 2.79 2.79", "Hf5 | 2.17 -3.44 -0.38 | -0.02 0.05 0.02 | 0.00 0.00 | 2.77 2.78"]}, "curves_in_HSE06": {"columns": "x | Q in u½Å | the cell's energy in eV above its own minimum, of C_O–Sc_Hf(+3) | of C_O–Sc_Hf(+2). Brackets mark a point that the curve leaves out, as one charge's electrons are changing their state there or before it, and a dash one that wasn't obtained.", "points": ["-1.58 | -4.27 | 2.579 | –", "-1.13 | -3.07 | 1.384 | –", "-0.73 | -1.96 | 0.587 | (3.155)", "-0.34 | -0.92 | 0.132 | 2.244", "0.00 | 0.00 | 0.000 | 1.358", "0.25 | 0.68 | 0.076 | 0.801", "0.50 | 1.35 | 0.309 | 0.370", "0.75 | 2.03 | 0.706 | 0.096", "1.00 | 2.70 | 1.273 | 0.000", "1.30 | 3.53 | 2.195 | 0.150", "1.61 | 4.34 | 3.344 | 0.609", "1.91 | 5.17 | 4.714 | 1.407", "2.23 | 6.02 | (6.248) | 2.608"]}, "host_crystal": {"primitive_cell_Å": ["5.1136 0.0000 -0.0068", "0.0000 5.1816 0.0000", "-0.8647 0.0000 5.2237"], "supercell_matrix": [[-1, 2, -1], [1, 2, 1], [2, -1, -1]], "nearest_image_Å": 12.4, "means_over_directions_in_r²SCAN": {"optical_permittivity": 4.55, "static_permittivity": 17.6, "mean_longitudinal_optical_phonon_meV": 83}, "masses_of_one_band_and_valley_in_HSE06": {"electron": {"density_of_states": 1.6, "harmonic_mean": 1.3}, "hole": {"density_of_states": 3.1, "harmonic_mean": 2.7}}}, "notes_on_the_results": {"notes_with_values_in_HSE06_unless_they_name_another_method": ["In C_O–Sc_Hf(+3), C has left its site.", "This C_O–Sc_Hf(+2) lies 0.02 eV above the lowest that was found at that charge. The level between the two charges' lowest states is at 2.71 eV from the valence band's edge.", "In C_O–Sc_Hf(+2), C has left its site.", "When the lowest C_O–Sc_Hf(+2) was given a hole, it relaxed to a state 0.08 eV above the lowest C_O–Sc_Hf(+3)."]}, "run_times": ["HSE06 relaxation and search for lower electronic states in our DFT code, 4 runs (144 atoms): 33 to 53 s each on one H100.", "HSE06 in our DFT code: both charges' relaxations, the points of both curves, and the searches for lower electronic states (144 atoms): 248 s on one H100.", "HSE06 relaxation of the perfect supercell, and band edges in the primitive cell, in our DFT code (144 atoms): 19 s on one H200.", "HSE06 electron–phonon couplings with the band edges in our DFT code (144 atoms): 159 s on one H100.", "DD-r²SCAN in our DFT code: both charges' relaxations, the points of both curves, and the searches for lower electronic states (144 atoms): 300 s on one H100.", "DD-r²SCAN relaxation of the perfect supercell, and band edges in the primitive cell, in our DFT code (144 atoms): 17 s on one H200.", "HISS in our DFT code: both charges' relaxations, the points of both curves, and the searches for lower electronic states (144 atoms): 289 s on one H100.", "HISS relaxation of the perfect supercell, and band edges in the primitive cell, in our DFT code (144 atoms): 49 s on one H200.", "r²SCAN in our DFT code: both charges' relaxations, the points of both curves, and the searches for lower electronic states (144 atoms): 1,482 s on 32 vCPUs (AMD EPYC 9755).", "r²SCAN relaxation of the perfect supercell, and band edges in the primitive cell, in our DFT code (144 atoms): 20 s on 32 vCPUs (AMD EPYC)."]}